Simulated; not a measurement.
{"material": "Ta(110) on Al₂O₃(11−20) (corundum structure)", "family": "metal films on oxides and halides", "design": {"metal": "Ta(110)", "substrate": "Al2O3(11-20)"}, "interface": "Ta(110) on Al₂O₃(11−20) (corundum structure)", "metal_structure": "bcc", "model": "A clean film on a clean face, at 0 K. It is strained to a common cell with at least six of its atoms to a layer, and never to a smaller one or a multiple of that, even where the two lattices match, so it usually meets the face at many different sites. The work of adhesion is the work to part them, or twice the metal's surface energy if that is less. The contact angle follows from it by the Young–Dupré equation.", "method": "r²SCAN+rVV10 with PAW at 450 eV, in the DFT code. The learned potential PET-MAD searched for the face's reconstruction and the film's placing, and DFT relaxed the lowest that it found, with the ceramic's lower half held and the film's outer layers rigid. There is no dipole correction. Each material's crystal and surface energy, and an insulator's band edges, were calculated once beforehand, and aren't among this design's timed runs.", "check_against_measurements": {"summary": "The work of adhesion was compared with published wetting, mostly read at second hand (Harding 1970, Ogino 1973, Li 1992, Gladkikh 2015, and others). Nearly all is of liquid drops, whose works were divided by 0.78, the median ratio of the liquids' measured tensions to the calculated surface energies. On 46 pairs, changes were 0.73 J/m² off, against 0.84 for predicting none, but changes of substrate alone were no better than predicting none, and Fe, Co and Ni on silica came out about 1 J/m² too low. So the least change is supported only for a change of metal. A single contact angle, fitted to all pairs, does better, at 0.60. Pairs that reacted in the laboratory were left out, though some are allowed here, such as Ti on MgO. The angle was not scored, and the height and the barrier are unchecked. Three pairs that were found later, on Y₂O₃ and BaTiO₃, were missed by 0.4 to 0.6 J/m², and leave those figures nearly as they are. Only 16 of the listed crystals were compared, so the rest are unchecked, as are films of Sb, Bi and compounds.", "properties": {"work of adhesion": {"bar": "missed, with an error in a change of 0.73 J/m² where at most 0.45 was allowed, and 73% of signs right where 80% were needed", "least_change_taken_as_resolved": "0.8 J/m²"}}, "failed": {"a work of adhesion's change between two substrates": "an error in a change of 0.68 J/m², against a bar of 0.45 and 0.60 for predicting no change"}}, "known_limit": "The work to part is the strained film's, while the metal's surface energy is the unstrained one. The contact angle, the cap on the work of adhesion and any interface energy therefore mix the two, and may be biased where the strain changes the film's area by over 5%, as it does in this cell. The size of that bias wasn't calculated.", "work_of_adhesion_J_per_m2": 2.42, "work_to_part_J_per_m2": 2.42, "work_to_part_before_sides_relax_J_per_m2": 4.18, "work_to_part_by_PET_MAD_J_per_m2": 1.86, "given_back_as_sides_relax_J_per_m2": {"film": 0.09, "ceramic": 1.67}, "contact_angle_degrees": 99, "metal_surface_energy_J_per_m2": 2.86, "ceramic_surface_energy_mean_of_both_faces_J_per_m2": 2.51, "first_layer_above_highest_ceramic_atom_angstrom": 1.54, "first_layer_to_nearest_ceramic_atom": {"Ta–O": {"least_angstrom": 1.98, "mean_angstrom": 2.26, "film_atoms": 10, "film_atoms_near_the_least": 8, "near_means_within_angstrom": 0.35}, "Ta–Al": {"least_angstrom": 2.88, "mean_angstrom": 3.0, "film_atoms": 10, "film_atoms_near_the_least": 10, "near_means_within_angstrom": 0.35}}, "in_the_top_angstrom_of_a_cell_of_the_bare_face": "3 O and 4 Al", "area_angstrom2": 71.2, "film_principal_strains": [-0.0201, -0.0542], "angle_as_laid_between_film_shortest_in_plane_bond_and_face_shortest_repeat_degrees": 14.8, "k_mesh": [3, 3, 1], "electron_barrier_with_HSE06_edges_eV": 2.93, "ceramic_HSE06_gap_on_its_mesh_eV": 8.16, "barrier_range_over_the_middle_atoms_eV": 0.42, "barrier_definition": "The bulk's HSE06 conduction edge, lined up on the electrostatic potential at the slab's middle atoms, less the slab's r²SCAN+rVV10 Fermi level. The range is the span of those atoms' line-ups. That span is between single sites of a thin, relaxed slab, and isn't the mean's error. In 173 test designs the innermost atoms alone moved the mean by at most about 0.25 eV.", "bulk_HSE06_and_r2SCAN_edges_seconds_on_16_CPUs": 27, "structure_relaxed_by_PET_MAD": {"cell_angstrom": [[-6.465, 5.094, 0.0], [-7.506, -5.094, 0.0], [0.0, 0.0, 28.953]], "elements": ["O", "O", "O", "O", "O", "O", "Al", "Al", "Al", "Al", "Al", "Al", "Al", "Al", "O", "O", "O", "O", "O", "O", "O", "O", "O", "O", "O", "O", "Al", "Al", "Al", "Al", "Al", "Al", "Al", "Al", "O", "O", "O", "O", "O", "O", "O", "O", "O", "O", "O", "O", "Al", "Al", "Al", "Al", "Al", "Al", "Al", "Al", "O", "O", "O", "O", "O", "O", "O", "O", "O", "O", "O", "O", "Al", "Al", "Al", "Al", "Al", "Al", "Al", "Al", "O", "O", "O", "O", "O", "O", "Ta", "Ta", "Ta", "Ta", "Ta", "Ta", "Ta", "Ta", "Ta", "Ta", "Ta", "Ta", "Ta", "Ta", "Ta", "Ta", "Ta", "Ta", "Ta", "Ta", "Ta", "Ta", "Ta", "Ta", "Ta", "Ta", "Ta", "Ta", "Ta", "Ta", "Ta", "Ta", "Ta", "Ta", "Ta", "Ta", "Ta", "Ta", "Ta", "Ta"], "positions_angstrom": [[-1.748, -0.003, 5.5], [-8.734, -0.003, 5.5], [-4.003, 1.808, 5.752], [-10.989, 1.808, 5.752], [-5.955, 3.285, 5.753], [-6.476, -1.809, 5.753], [-2.392, 1.327, 6.387], [-9.378, 1.327, 6.387], [-8.089, -1.332, 6.388], [-7.568, 3.762, 6.388], [-11.724, -1.608, 6.476], [-4.738, -1.608, 6.476], [-5.741, 1.606, 6.475], [-6.262, -3.488, 6.475], [-8.024, -3.317, 7.044], [-7.503, 1.777, 7.044], [-9.964, -1.778, 7.046], [-2.978, -1.778, 7.046], [-5.24, -0.0, 7.277], [-12.226, -0.0, 7.277], [-4.98, 2.546, 7.971], [-5.5, -2.548, 7.971], [-7.736, -0.761, 8.097], [-7.215, 4.333, 8.097], [-2.744, 0.761, 8.097], [-9.729, 0.761, 8.097], [-5.553, 4.073, 8.82], [-6.073, -1.021, 8.82], [-4.406, 1.021, 8.821], [-11.392, 1.021, 8.821], [-8.446, -4.03, 8.76], [-7.925, 1.064, 8.76], [-9.541, -1.064, 8.76], [-2.555, -1.064, 8.76], [-6.23, 0.78, 9.521], [-6.75, -4.314, 9.521], [-11.235, -0.78, 9.521], [-4.249, -0.78, 9.521], [-8.993, -2.547, 9.713], [-8.472, 2.547, 9.713], [-1.741, -0.002, 10.265], [-8.74, 0.002, 10.265], [-4.001, 1.716, 10.502], [-10.994, 1.768, 10.475], [-5.95, 3.325, 10.475], [-6.478, -1.716, 10.503], [-2.29, 1.503, 11.161], [-9.315, 1.505, 11.133], [-8.19, -1.503, 11.161], [-7.631, 3.588, 11.132], [-11.679, -1.486, 11.185], [-4.705, -1.486, 11.224], [-5.775, 1.485, 11.226], [-6.307, -3.609, 11.186], [-7.986, -3.323, 11.876], [-7.478, 1.77, 11.892], [-9.999, -1.771, 11.877], [-3.003, -1.771, 11.892], [-5.238, -0.001, 12.365], [-12.225, -0.002, 12.139], [-4.976, 2.529, 12.662], [-5.507, -2.531, 12.662], [-7.793, -0.728, 12.838], [-7.189, 4.323, 12.824], [-2.686, 0.731, 12.839], [-9.757, 0.773, 12.824], [-5.51, 3.99, 13.669], [-6.215, -1.152, 13.662], [-4.261, 1.158, 13.668], [-11.43, 1.109, 13.676], [-8.4, -4.053, 13.536], [-8.041, 1.074, 13.473], [-9.584, -1.038, 13.539], [-2.441, -1.073, 13.47], [-6.814, 0.746, 14.718], [-6.754, -4.289, 14.29], [-11.23, -0.81, 14.296], [-3.654, -0.735, 14.724], [-8.988, -2.545, 14.21], [-8.47, 2.55, 14.369], [-7.083, 2.539, 16.081], [-4.309, 2.615, 16.236], [-10.725, 0.014, 16.277], [-8.024, -0.064, 16.405], [-5.238, 0.001, 16.109], [-2.447, 0.071, 16.405], [-6.209, 5.085, 16.28], [-8.99, -2.544, 16.18], [-6.163, -2.606, 16.242], [-9.852, 2.561, 16.085], [-7.973, 3.798, 18.644], [-5.194, 3.816, 18.658], [-11.748, 1.276, 18.66], [-8.968, 1.294, 18.643], [-6.172, 1.266, 18.61], [-3.387, 1.289, 18.671], [-0.573, 1.253, 18.697], [-9.902, -1.255, 18.699], [-7.09, -1.292, 18.672], [-4.303, -1.266, 18.609], [-7.076, 2.545, 21.123], [-4.281, 2.545, 21.123], [-10.829, -0.002, 21.123], [-8.035, -0.002, 21.123], [-5.24, -0.002, 21.123], [-2.446, -0.002, 21.123], [-6.117, 5.092, 21.123], [-8.994, -2.549, 21.123], [-6.199, -2.549, 21.123], [-9.87, 2.545, 21.123], [-7.993, 3.818, 23.453], [-5.199, 3.818, 23.453], [-11.747, 1.271, 23.453], [-8.952, 1.271, 23.453], [-6.158, 1.271, 23.453], [-3.364, 1.271, 23.453], [-0.569, 1.271, 23.453], [-9.911, -1.276, 23.453], [-7.117, -1.276, 23.453], [-4.322, -1.276, 23.453]]}, "structure_relaxed_by_DFT": {"cell_angstrom": [[-6.465, 5.094, 0.0], [-7.506, -5.094, 0.0], [0.0, 0.0, 28.953]], "elements": ["O", "O", "O", "O", "O", "O", "Al", "Al", "Al", "Al", "Al", "Al", "Al", "Al", "O", "O", "O", "O", "O", "O", "O", "O", "O", "O", "O", "O", "Al", "Al", "Al", "Al", "Al", "Al", "Al", "Al", "O", "O", "O", "O", "O", "O", "O", "O", "O", "O", "O", "O", "Al", "Al", "Al", "Al", "Al", "Al", "Al", "Al", "O", "O", "O", "O", "O", "O", "O", "O", "O", "O", "O", "O", "Al", "Al", "Al", "Al", "Al", "Al", "Al", "Al", "O", "O", "O", "O", "O", "O", "Ta", "Ta", "Ta", "Ta", "Ta", "Ta", "Ta", "Ta", "Ta", "Ta", "Ta", "Ta", "Ta", "Ta", "Ta", "Ta", "Ta", "Ta", "Ta", "Ta", "Ta", "Ta", "Ta", "Ta", "Ta", "Ta", "Ta", "Ta", "Ta", "Ta", "Ta", "Ta", "Ta", "Ta", "Ta", "Ta", "Ta", "Ta", "Ta", "Ta"], "positions_angstrom": [[-1.748, -0.003, 5.5], [-8.734, -0.003, 5.5], [-4.003, 1.808, 5.752], [-10.989, 1.808, 5.752], [-5.955, 3.285, 5.753], [-6.476, -1.809, 5.753], [-2.392, 1.327, 6.387], [-9.378, 1.327, 6.387], [-8.089, -1.332, 6.388], [-7.568, 3.762, 6.388], [-11.724, -1.608, 6.476], [-4.738, -1.608, 6.476], [-5.741, 1.606, 6.475], [-6.262, -3.488, 6.475], [-8.024, -3.317, 7.044], [-7.503, 1.777, 7.044], [-9.964, -1.778, 7.046], [-2.978, -1.778, 7.046], [-5.24, -0.0, 7.277], [-12.226, -0.0, 7.277], [-4.98, 2.546, 7.971], [-5.5, -2.548, 7.971], [-7.736, -0.761, 8.097], [-7.215, 4.333, 8.097], [-2.744, 0.761, 8.097], [-9.729, 0.761, 8.097], [-5.553, 4.073, 8.82], [-6.073, -1.021, 8.82], [-4.406, 1.021, 8.821], [-11.392, 1.021, 8.821], [-8.446, -4.03, 8.76], [-7.925, 1.064, 8.76], [-9.541, -1.064, 8.76], [-2.555, -1.064, 8.76], [-6.23, 0.78, 9.521], [-6.75, -4.314, 9.521], [-11.235, -0.78, 9.521], [-4.249, -0.78, 9.521], [-8.993, -2.547, 9.713], [-8.472, 2.547, 9.713], [-1.74, -0.004, 10.249], [-8.739, 0.005, 10.249], [-3.996, 1.723, 10.481], [-10.986, 1.775, 10.456], [-5.958, 3.32, 10.456], [-6.483, -1.722, 10.481], [-2.29, 1.501, 11.162], [-9.311, 1.508, 11.14], [-8.189, -1.5, 11.162], [-7.633, 3.586, 11.14], [-11.682, -1.494, 11.184], [-4.701, -1.48, 11.237], [-5.779, 1.481, 11.237], [-6.303, -3.6, 11.184], [-7.986, -3.321, 11.86], [-7.484, 1.769, 11.896], [-9.999, -1.772, 11.861], [-2.995, -1.768, 11.895], [-5.239, 0.001, 12.335], [-12.225, 0.0, 12.111], [-4.969, 2.523, 12.638], [-5.51, -2.522, 12.638], [-7.8, -0.732, 12.812], [-7.176, 4.314, 12.798], [-2.678, 0.734, 12.812], [-9.769, 0.782, 12.798], [-5.515, 3.979, 13.641], [-6.231, -1.13, 13.669], [-4.248, 1.134, 13.668], [-11.429, 1.117, 13.641], [-8.393, -4.049, 13.512], [-8.062, 1.066, 13.491], [-9.59, -1.044, 13.515], [-2.418, -1.064, 13.488], [-6.74, 0.722, 14.648], [-6.745, -4.261, 14.273], [-11.24, -0.834, 14.274], [-3.732, -0.716, 14.65], [-8.992, -2.547, 14.205], [-8.471, 2.55, 14.397], [-7.064, 2.543, 16.085], [-4.295, 2.641, 16.164], [-10.73, 0.034, 16.222], [-8.028, -0.087, 16.311], [-5.238, 0.001, 16.139], [-2.447, 0.091, 16.313], [-6.209, 5.064, 16.222], [-8.99, -2.546, 16.187], [-6.18, -2.636, 16.165], [-9.876, 2.554, 16.086], [-7.978, 3.809, 18.615], [-5.191, 3.811, 18.612], [-11.75, 1.286, 18.612], [-8.962, 1.288, 18.615], [-6.17, 1.274, 18.578], [-3.381, 1.295, 18.64], [-0.575, 1.25, 18.653], [-9.9, -1.247, 18.652], [-7.095, -1.291, 18.64], [-4.305, -1.271, 18.578], [-7.073, 2.548, 21.025], [-4.279, 2.548, 21.025], [-10.827, 0.001, 21.025], [-8.032, 0.001, 21.025], [-5.238, 0.001, 21.025], [-2.444, 0.001, 21.025], [-6.114, 5.095, 21.025], [-8.991, -2.546, 21.025], [-6.197, -2.546, 21.025], [-9.868, 2.548, 21.025], [-7.991, 3.822, 23.355], [-5.197, 3.822, 23.355], [-11.744, 1.275, 23.355], [-8.95, 1.275, 23.355], [-6.156, 1.275, 23.355], [-3.361, 1.275, 23.355], [-0.567, 1.275, 23.355], [-9.909, -1.272, 23.355], [-7.115, -1.272, 23.355], [-4.32, -1.272, 23.355]]}, "run_times": ["search of a film's placings with PET-MAD (120 atoms): 123 s on 16 vCPUs (AMD EPYC).", "r²SCAN+rVV10 relaxation of a slab, 5 runs (40 to 120 atoms): 24 to 389 s each on 16 vCPUs (AMD EPYC).", "r²SCAN+rVV10 levels of a slab (120 atoms): 58 s on 16 vCPUs (AMD EPYC)."]}